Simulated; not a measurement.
{"formula": "AgPdTe4", "space_group": "C2/m", "property": "relaxed structure and formation energy", "method": {"name": "r²SCAN+rVV10", "program": "dft"}, "notes": ["The values with spin–orbit coupling rest on a further run, with no atom moved. All the others leave it out.", "The hull is built from a list of measured and predicted phases of these elements, in the same method. Most of those were relaxed by a learned potential and then loosely by DFT, which in a few left the potential's cell as it was.", "In our tests the cohesive energies of 22 transition metals missed by 0.4 eV per atom on average, and a compound carries its elements' errors in proportion.", "The states at the Fermi level are averaged over about 0.1 eV.", "A label such as Te1 counts that element's sites, in the structure's order.", "The formation energy is relative to fcc Ag, fcc Pd (ferromagnetic in r²SCAN+rVV10, unlike the real metal; the moments lower that metal by about 10 meV per Pd atom) and trigonal Te."], "values": {"formation_energy_eV_per_atom": -0.167, "energy_above_hull_meV_per_atom": 28, "cohesive_energy_eV_per_atom": 3.11, "band_gap_eV": 0.0, "states_at_fermi_level_per_eV_per_atom": 0.41, "unenhanced_sommerfeld_coefficient_mJ_per_K2_per_mol_of_atoms": 0.97, "density_g_per_cm3": 7.8, "volume_Å3_per_atom": 25.72, "magnetic_order": "none", "formation_energy_with_spin_orbit_eV_per_atom": -0.165, "band_gap_with_spin_orbit_eV": 0.0, "states_at_fermi_level_with_spin_orbit_per_eV_per_atom": 0.41, "dimensions_of_bonding": 3, "is_polar": false, "nearest_neighbours_Å": {"Pd–Te": 2.66, "Ag–Te": 2.76}, "neighbours": {"Ag": "6 Te (2 at 2.76 and 4 at 2.92 Å) [AgTe₆ octahedron, angles 79 to 101°]", "Pd": "6 Te (2 at 2.66 and 4 at 2.76 Å) [PdTe₆ octahedron, angles 84 to 96°]", "Te1": "1 Ag at 2.76 Å and 2 Pd at 2.76 Å", "Te2": "1 Pd at 2.66 Å, 2 Ag at 2.92 Å and 2 Te at 3.06 Å"}, "lowest_mixture_of_other_formulas": [{"formula": "PdTe2", "space_group": "P-3m1", "share_of_atoms": 0.5, "formation_energy_eV_per_atom": -0.349, "structure_is_from": "the Materials Project"}, {"formula": "Ag2Te", "space_group": "P2_1/c", "share_of_atoms": 0.25, "formation_energy_eV_per_atom": -0.081, "structure_is_from": "the Materials Project"}, {"formula": "Te", "share_of_atoms": 0.25}], "energy_above_that_mixture_meV_per_atom": 28}, "structure": {"cell": {"a": 12.578, "b": 4.098, "c": 7.31, "beta": 125.02}, "sites": [["Ag", "2a", 0, 0, 0], ["Pd", "2d", 0, 0.5, 0.5], ["Te", "4i", 0.1314, 0, 0.4581], ["Te", "4i", 0.355, 0, 0.0557]], "relaxed_in": "r²SCAN+rVV10", "before_relaxation": {"source": "a calculated one from the Alexandria database", "space_group": "P-1", "cell": {"a": 4.128, "b": 6.689, "c": 6.743, "alpha": 67.28, "beta": 72.62, "gamma": 72.53}, "sites": [["Ag", "1a", 0, 0, 0], ["Pd", "1h", 0.5, 0.5, 0.5], ["Te", "2i", 0.1142, 0.1963, 0.5452], ["Te", "2i", 0.3519, 0.3496, 0.9409]]}}, "notes_on_the_results": {"notes": ["DFT reaches this structure both by itself and after a learned potential has taken the relaxation's first steps. No distortion of lower symmetry was looked for, except any that an order of spins or orbitals brings, so the crystal may be unstable against one.", "The crystal's relaxation began in space group P-1 with 6 atoms in the primitive cell, and ended within 0.03 Å of the higher symmetry of space group C2/m.", "Through its 6 Te, Ag shares edges with 2 Ag and 4 Pd. Through its 6 Te, Pd shares edges with 4 Ag and 2 Pd.", "Another structure of this formula, one from Alexandria in space group P2/m, lies 2 meV per atom below the crystal, which counts as a tie, and has nearly the same volume.", "No lower state came from starting with parallel or opposed spins."], "on_the_method": {"known_error": "On compounds with a large volume per atom in our tests, it missed measured formation enthalpies by 0.06 eV per atom and volumes by 1.7% on average. Its competing phases and elements may have used any of our builds. Put on one zero, their energies agreed within 0.13 meV per atom in nine of ten, but about one magnetic run in fifty ended in another state."}}, "run_times": {"relaxation_and_ground_state": ["The learned potential PET-MAD, first guess at the structure, which DFT may not use (6 atoms): 17 s on 4 vCPUs (AMD EPYC).", "r²SCAN+rVV10 single point, 2 runs (6 atoms, 64 k-points, spin-polarised): 29 to 31 s each on 4 vCPUs (Intel Xeon).", "r²SCAN+rVV10 single point, 13 runs (light settings): from 5 s (6 atoms, 270 k-points) to 38 s (12 atoms, 135 k-points, spin-polarised) on 16 vCPUs, summing to 3.1 min.", "r²SCAN+rVV10 relaxation, 3 runs (6 atoms): from 15 s (96 k-points, 6 steps) to 38 s (270 k-points, 11 steps) on 16 vCPUs, summing to 84 s.", "r²SCAN+rVV10 single point with band energies (6 atoms, 336 k-points, bands at 764 k-points): 13 s on 16 vCPUs (AMD EPYC).", "r²SCAN+rVV10 single point with density of states (6 atoms, 120 k-points, 960-point k-mesh for the density of states): 15 s on 16 vCPUs (Intel Xeon).", "r²SCAN+rVV10+SOC single point with density of states (6 atoms, 120 k-points, 960-point k-mesh for the density of states): 72 s on 16 vCPUs (Intel Xeon).", "Together these used 1.7 vCPU-hours."]}}